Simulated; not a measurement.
{"series": "The ions of HfH₄₋ₙClₙ, in the gas", "what_changes": "the number of H ligands that Cl replaces, n", "about": "These values are gathered from the members' own records, and the series may have further members that aren't given here. A pair of members is compared in the methods that have both. The methods disagree on it if two put it in opposite orders, each by more than any stated margin, and it's otherwise too close to tell if one is within that margin. Signs are counted likewise. A percentage is null where the mean size is within the margin. Agreement between methods doesn't show that they're right.", "quantities": [{"quantity": "the vertical ionisation energy, in eV", "methods_and_checks": ["Single points in PySCF, in a triple-zeta basis with diffuse functions (quadruple zeta for CCSD(T)), on ωB97X-D3(BJ) structures, with a shared spin–orbit shift and, unless the value is vertical, zero-point energy. A member may never have been made. The check that follows covers only the members that are marked as within it. On 24 measured vertical ionisation energies of transition metals' compounds (d⁰ and d¹⁰ halides and oxides, metallocenes and two carbonyls), ωB97M-V is off by a mean of 0.22 eV (2.3%), which passes the limit of 5% that was set beforehand, as do its trends."], "members": [{"member": "HfH4", "ωB97M-V": 11.0, "PBE0-D3(BJ)": 10.69, "r²SCAN-D4": 10.56, "B2GP-PLYP-D3(BJ)": 11.01, "CCSD(T)": 11.13}, {"member": "HfH3Cl", "ωB97M-V": 11.16, "PBE0-D3(BJ)": 10.84, "r²SCAN-D4": 10.69, "B2GP-PLYP-D3(BJ)": 11.09, "CCSD(T)": 11.18}, {"member": "HfH2Cl2", "ωB97M-V": 11.29, "PBE0-D3(BJ)": 10.96, "r²SCAN-D4": 10.79, "B2GP-PLYP-D3(BJ)": 11.14, "CCSD(T)": 11.26}, {"member": "HfHCl3", "ωB97M-V": 11.76, "PBE0-D3(BJ)": 11.42, "r²SCAN-D4": 11.23, "B2GP-PLYP-D3(BJ)": 11.49, "CCSD(T)": 11.58}, {"member": "HfCl4", "ωB97M-V": 11.99, "PBE0-D3(BJ)": 11.47, "r²SCAN-D4": 11.15, "B2GP-PLYP-D3(BJ)": 11.83, "CCSD(T)": 12.06}], "agreement": {"margin": 0.05, "all methods": {"on_each_member's_sign": {"agree": 5, "disagree": 0}, "on_each_pair's_order": {"agree": 7, "disagree": 1, "too_close_to_tell": 2}}, "PBE0-D3(BJ) against ωB97M-V": {"on_each_member's_sign": {"agree": 5, "disagree": 0}, "on_each_pair's_order": {"agree": 9, "disagree": 0, "too_close_to_tell": 1}, "mean_difference": -0.364, "mean_absolute_difference_as_percent_of_the_mean_size": 3.2, "mean_absolute_difference_in_changes_between_members_as_percent_of_their_mean_size": 17.1}, "r²SCAN-D4 against ωB97M-V": {"on_each_member's_sign": {"agree": 5, "disagree": 0}, "on_each_pair's_order": {"agree": 9, "disagree": 1}, "mean_difference": -0.556, "mean_absolute_difference_as_percent_of_the_mean_size": 4.9, "mean_absolute_difference_in_changes_between_members_as_percent_of_their_mean_size": 33.3}, "B2GP-PLYP-D3(BJ) against ωB97M-V": {"on_each_member's_sign": {"agree": 5, "disagree": 0}, "on_each_pair's_order": {"agree": 9, "disagree": 0, "too_close_to_tell": 1}, "mean_difference": -0.128, "mean_absolute_difference_as_percent_of_the_mean_size": 1.2, "mean_absolute_difference_in_changes_between_members_as_percent_of_their_mean_size": 25.2}, "CCSD(T) against ωB97M-V": {"on_each_member's_sign": {"agree": 5, "disagree": 0}, "on_each_pair's_order": {"agree": 9, "disagree": 0, "too_close_to_tell": 1}, "mean_difference": 0.002, "mean_absolute_difference_as_percent_of_the_mean_size": 0.8, "mean_absolute_difference_in_changes_between_members_as_percent_of_their_mean_size": 27.9}}}, {"quantity": "the adiabatic ionisation energy, in eV", "methods_and_checks": ["Single points in PySCF, in a triple-zeta basis with diffuse functions (quadruple zeta for CCSD(T)), on ωB97X-D3(BJ) structures, with a shared spin–orbit shift and, unless the value is vertical, zero-point energy. A member may never have been made. Each ion has the lowest form that any start reached. Other isomers weren't searched for, and may lie lower. The check that follows covers only the members that are marked as within it. On 23 measured adiabatic ionisation energies of transition metals' compounds (small oxides, carbonyls, Cp compounds and three monofluorides), ωB97M-V is off by a mean of 0.22 eV (2.9%), which passes the limit of 5% that was set beforehand, as do its trends."], "members": [{"member": "HfH4", "note": "HfH4⁺ has 1 new H–H contact at a bonding distance (0.77 Å). So this value isn't comparable with an intact ion's.", "ωB97M-V": 8.96, "PBE0-D3(BJ)": 8.85, "r²SCAN-D4": 8.86, "B2GP-PLYP-D3(BJ)": 8.86, "CCSD(T)": 8.93}, {"member": "HfH3Cl", "note": "HfH3Cl⁺ has 1 new H–H contact at a bonding distance (0.77 Å). So this value isn't comparable with an intact ion's.", "ωB97M-V": 9.07, "PBE0-D3(BJ)": 8.91, "r²SCAN-D4": 8.89, "B2GP-PLYP-D3(BJ)": 8.93, "CCSD(T)": 9.02}, {"member": "HfH2Cl2", "note": "HfH2Cl2⁺ has 1 new H–H contact at a bonding distance (0.77 Å). So this value isn't comparable with an intact ion's.", "ωB97M-V": 9.21, "PBE0-D3(BJ)": 9.03, "r²SCAN-D4": 8.99, "B2GP-PLYP-D3(BJ)": 9.04, "CCSD(T)": 9.14}, {"member": "HfHCl3", "ωB97M-V": 10.73, "PBE0-D3(BJ)": 10.47, "r²SCAN-D4": 10.43, "B2GP-PLYP-D3(BJ)": 10.67, "CCSD(T)": 10.74}, {"member": "HfCl4", "ωB97M-V": 11.42, "PBE0-D3(BJ)": 11.23, "r²SCAN-D4": 11.2, "B2GP-PLYP-D3(BJ)": 11.41, "CCSD(T)": 11.51}], "agreement": {"margin": 0.05, "all methods": {"on_each_member's_sign": {"agree": 5, "disagree": 0}, "on_each_pair's_order": {"agree": 9, "disagree": 0, "too_close_to_tell": 1}}, "PBE0-D3(BJ) against ωB97M-V": {"on_each_member's_sign": {"agree": 5, "disagree": 0}, "on_each_pair's_order": {"agree": 10, "disagree": 0}, "mean_difference": -0.18, "mean_absolute_difference_as_percent_of_the_mean_size": 1.8, "mean_absolute_difference_in_changes_between_members_as_percent_of_their_mean_size": 5.0}, "r²SCAN-D4 against ωB97M-V": {"on_each_member's_sign": {"agree": 5, "disagree": 0}, "on_each_pair's_order": {"agree": 9, "disagree": 0, "too_close_to_tell": 1}, "mean_difference": -0.204, "mean_absolute_difference_as_percent_of_the_mean_size": 2.1, "mean_absolute_difference_in_changes_between_members_as_percent_of_their_mean_size": 6.7}, "B2GP-PLYP-D3(BJ) against ωB97M-V": {"on_each_member's_sign": {"agree": 5, "disagree": 0}, "on_each_pair's_order": {"agree": 10, "disagree": 0}, "mean_difference": -0.096, "mean_absolute_difference_as_percent_of_the_mean_size": 1.0, "mean_absolute_difference_in_changes_between_members_as_percent_of_their_mean_size": 6.1}, "CCSD(T) against ωB97M-V": {"on_each_member's_sign": {"agree": 5, "disagree": 0}, "on_each_pair's_order": {"agree": 10, "disagree": 0}, "mean_difference": -0.01, "mean_absolute_difference_as_percent_of_the_mean_size": 0.5, "mean_absolute_difference_in_changes_between_members_as_percent_of_their_mean_size": 5.8}}}, {"quantity": "the adiabatic electron affinity, in eV", "methods_and_checks": ["Single points in PySCF, in a triple-zeta basis with diffuse functions (quadruple zeta for CCSD(T)), on ωB97X-D3(BJ) structures, with a shared spin–orbit shift and, unless the value is vertical, zero-point energy. A member may never have been made. Each ion has the lowest form that any start reached. Other isomers weren't searched for, and may lie lower. The check that follows covers only the members that are marked as within it. On 36 measured adiabatic electron affinities of transition metals' compounds (mostly oxides and carbonyls, with only two halides), ωB97M-V is off by a mean of 0.20 eV (9.8%), which passes the limit of 12% that was set beforehand, as do its trends."], "members": [{"member": "HfH4", "note": "It's within the check.", "ωB97M-V": 0.5, "PBE0-D3(BJ)": 0.51, "r²SCAN-D4": 0.58, "B2GP-PLYP-D3(BJ)": 0.39, "CCSD(T)": 0.47}, {"member": "HfH3Cl", "ωB97M-V": 0.69, "PBE0-D3(BJ)": 0.7, "r²SCAN-D4": 0.75, "B2GP-PLYP-D3(BJ)": 0.6, "CCSD(T)": 0.67}, {"member": "HfH2Cl2", "ωB97M-V": 0.89, "PBE0-D3(BJ)": 0.89, "r²SCAN-D4": 0.93, "B2GP-PLYP-D3(BJ)": 0.8, "CCSD(T)": 0.86}, {"member": "HfHCl3", "ωB97M-V": 1.0, "PBE0-D3(BJ)": 0.98, "r²SCAN-D4": 0.99, "B2GP-PLYP-D3(BJ)": 0.9, "CCSD(T)": 0.96}, {"member": "HfCl4", "ωB97M-V": 1.18, "PBE0-D3(BJ)": 1.12, "r²SCAN-D4": 1.12, "B2GP-PLYP-D3(BJ)": 1.07, "CCSD(T)": 1.14}], "agreement": {"margin": 0.05, "all methods": {"on_each_member's_sign": {"agree": 5, "disagree": 0}, "on_each_pair's_order": {"agree": 10, "disagree": 0}}, "PBE0-D3(BJ) against ωB97M-V": {"on_each_member's_sign": {"agree": 5, "disagree": 0}, "on_each_pair's_order": {"agree": 10, "disagree": 0}, "mean_difference": -0.012, "mean_absolute_difference_as_percent_of_the_mean_size": 2.3, "mean_absolute_difference_in_changes_between_members_as_percent_of_their_mean_size": 10.2}, "r²SCAN-D4 against ωB97M-V": {"on_each_member's_sign": {"agree": 5, "disagree": 0}, "on_each_pair's_order": {"agree": 10, "disagree": 0}, "mean_difference": 0.022, "mean_absolute_difference_as_percent_of_the_mean_size": 5.9, "mean_absolute_difference_in_changes_between_members_as_percent_of_their_mean_size": 21.0}, "B2GP-PLYP-D3(BJ) against ωB97M-V": {"on_each_member's_sign": {"agree": 5, "disagree": 0}, "on_each_pair's_order": {"agree": 10, "disagree": 0}, "mean_difference": -0.1, "mean_absolute_difference_as_percent_of_the_mean_size": 11.7, "mean_absolute_difference_in_changes_between_members_as_percent_of_their_mean_size": 3.6}, "CCSD(T) against ωB97M-V": {"on_each_member's_sign": {"agree": 5, "disagree": 0}, "on_each_pair's_order": {"agree": 10, "disagree": 0}, "mean_difference": -0.032, "mean_absolute_difference_as_percent_of_the_mean_size": 3.8, "mean_absolute_difference_in_changes_between_members_as_percent_of_their_mean_size": 3.0}}}, {"quantity": "the peak of the total cross section for ionisation by electrons, in Å²", "methods_and_checks": ["The binary-encounter-Bethe (BEB) model, on PySCF's Hartree–Fock orbitals with its threshold moved to DFT's ionisation energy, or on G₀W₀'s levels from ωB97X-D3(BJ). Both have core potentials beyond Ne. On 1 measured peak cross section of a transition metal's compound, BEB on Hartree–Fock's levels is off by 0.30 Å² (2.0%), but that is too few to judge."], "members": [{"member": "HfH4", "BEB on Hartree–Fock's levels": 6.94, "BEB on G₀W₀'s levels": 6.92}, {"member": "HfH3Cl", "BEB on Hartree–Fock's levels": 8.83, "BEB on G₀W₀'s levels": 9.38}, {"member": "HfH2Cl2", "BEB on Hartree–Fock's levels": 10.8, "BEB on G₀W₀'s levels": 11.9}, {"member": "HfHCl3", "BEB on Hartree–Fock's levels": 12.9, "BEB on G₀W₀'s levels": 14.4}, {"member": "HfCl4", "BEB on Hartree–Fock's levels": 15.4, "BEB on G₀W₀'s levels": 17.0}], "agreement": {"BEB on G₀W₀'s levels against BEB on Hartree–Fock's levels": {"on_each_member's_sign": {"agree": 5, "disagree": 0}, "on_each_pair's_order": {"agree": 10, "disagree": 0}, "mean_difference": 0.946, "mean_absolute_difference_as_percent_of_the_mean_size": 8.7, "mean_absolute_difference_in_changes_between_members_as_percent_of_their_mean_size": 20.0}}}, {"quantity": "the mean static electronic polarisability, in Å³", "methods_and_checks": ["ωB97M-V without its VV10 term, in PySCF, with all electrons in x2c-TZVPPall and diffuse functions. The polarisability is the electronic part alone, from the dipole in small static fields. The check that follows covers only the members that are marked as within it. On 16 measured polarisabilities (of hydrides, halides, three metallocenes and OsO4), ωB97M-V is off by a mean of 0.31 Å³ (3.6%), which passes the limit of 6% that was set beforehand, as do its trends."], "members": [{"member": "HfH4", "ωB97M-V": 7.09}, {"member": "HfH3Cl", "ωB97M-V": 8.77}, {"member": "HfH2Cl2", "ωB97M-V": 10.5}, {"member": "HfHCl3", "ωB97M-V": 12.2}, {"member": "HfCl4", "ωB97M-V": 13.9}]}]}